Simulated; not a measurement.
{"series": "Ga on Al's site in different crystals", "what_changes": "the host, in order of its band gap", "about": "These values are gathered from the members' own records, and the series may have further members that aren't given here. A pair of members is compared in the methods that have both. The methods disagree on it if two put it in opposite orders, each by more than any stated margin, and it's otherwise too close to tell if one is within that margin. Signs are counted likewise. A percentage is null where the mean size is within the margin. Agreement between methods doesn't show that they're right.", "quantities": [{"quantity": "the acceptor level, at which it turns negative, in eV above the valence-band top", "methods_and_checks": ["Each member is one guest atom in a supercell at one k-point, corrected for the cell's size, and usually by a larger cell in r²SCAN, which in narrow gaps has four. With VASP its structures were searched for in PBEsol and relaxed in r²SCAN, with rVV10 where that is named. The hybrids HSE06 and DD-RSH-CAM, in our DFT code, start mainly from those and from each other's, and r²SCAN's levels are set against HSE06's band edges, so the three aren't independent. Spin–orbit coupling is left out. Where an element has several sites, members may be on different ones. A value that isn't settled is left out, and the members' own records have further doubts. On 104 measured levels r²SCAN was 14% of the gap off on average, which passed our mark. It missed on 3d metals on a site and in Ge. On 105 measured levels HSE06 was 13% of the gap off on average, which passed our mark. It missed on 3d metals on a site, on interstitials and in Ge. On 98 measured levels DD-RSH-CAM was 16% of the gap off on average, which passed our mark. It missed on 3d metals on a site, on interstitials, in Ge, on single acceptors, on interstitial hydrogen and on 3d metals. The tests of the method as it's run here weren't blind: the calculation, and our rules for which values count, were refined after results on those cases had been seen, though nothing was fitted to them. In earlier blind tests against measurement, all three passed our mark on hydrogen and missed it on single donors, and r²SCAN passed it on 3d metals and missed it on single acceptors. A level in the gap is never negative, so the tally of signs says nothing here."], "members": [{"member": "In3AlAs4 (P-43m)", "note": "None was found in each method."}, {"member": "Al2SbAs (P-4m2)", "note": "None was found in each method."}, {"member": "Al4Sb3As (P-43m)", "note": "None was found in each method."}, {"member": "Al8SbAs7 (F-43m)", "note": "None was found in each method."}, {"member": "AlSb (F-43m)", "note": "None was found in each method."}, {"member": "AlAs (F-43m)", "note": "None was found in each method."}, {"member": "InAl3As4 (P-43m)", "note": "None was found in each method."}, {"member": "InAlP2 (P-4m2)", "note": "None was found in each method."}, {"member": "AlP (F-43m)", "note": "None was found in each method."}, {"member": "InAl3P4 (P-43m)", "note": "None was found in each method."}, {"member": "YAl3N4 (Cm)", "note": "None was found in r²SCAN. It isn't settled in HSE06 and DD-RSH-CAM."}, {"member": "InAl7N8 (Cm)", "note": "None was found in each method."}, {"member": "Al7BN8 (Cm)", "note": "None is counted, though there may be one, in r²SCAN. It isn't settled in HSE06 and DD-RSH-CAM."}, {"member": "LaAlO3 (R-3c)", "note": "None was found in r²SCAN. None is counted, though there may be one, in DD-RSH-CAM. It isn't settled in HSE06. It has no larger supercell."}, {"member": "ScAl7N8 (Cm)", "note": "None was found in r²SCAN. It isn't settled in HSE06 and DD-RSH-CAM."}, {"member": "AlN (P6_3mc)", "note": "None was found in each method."}, {"member": "Y3Al5O12 (Ia-3d)", "note": "None was found in r²SCAN. It isn't settled in HSE06 and DD-RSH-CAM."}, {"member": "MgAl2O4 (Fd-3m)", "note": "It is (0/−2) in r²SCAN and DD-RSH-CAM. It isn't settled in HSE06.", "r²SCAN": 7.07, "DD-RSH-CAM": 8.65}, {"member": "Al2O3 (R-3c)", "note": "It is (0/−2) in r²SCAN and DD-RSH-CAM. It isn't settled in HSE06.", "r²SCAN": 7.59, "DD-RSH-CAM": 8.94}, {"member": "AlF3 (R-3c)", "note": "It is (0/−2) in r²SCAN and DD-RSH-CAM. It isn't settled in HSE06.", "r²SCAN": 9.59, "DD-RSH-CAM": 13.33}], "agreement": {"margin": 0.05, "DD-RSH-CAM against r²SCAN": {"on_each_member's_sign": {"agree": 3, "disagree": 0}, "on_each_pair's_order": {"agree": 3, "disagree": 0}, "mean_difference": 2.22, "mean_absolute_difference_as_percent_of_the_mean_size": 27.5, "mean_absolute_difference_in_changes_between_members_as_percent_of_their_mean_size": 94.8}}}, {"quantity": "formation energy from the elements at 0 K, with the Fermi level in mid-gap, in eV", "methods_and_checks": ["The guest comes from its element at 0 K, and any atom that it replaces returns to its own, so no compound limits their chemical potentials. The Fermi level is in the middle of HSE06's gap, and each method has its own lowest charge there. The elements have r²SCAN's structures and magnetic orders in each method, but for weak moments and moves worth under 0.05 eV, and any change that r²SCAN found in a larger supercell is added in each. Unless it's noted otherwise, the r²SCAN and rev-vdW-DF2 values are VASP's, shifted by our DFT code's difference from it on single points in r²SCAN. The HSE06 value comes from the same code and supercells as its levels, with no dispersion forces. The rev-vdW-DF2 value comes from single points in VASP on r²SCAN's structures and spins, at each charge within 0.5 eV of the lowest in r²SCAN. HSE06's and rev-vdW-DF2's formation energies haven't been checked against measurements."], "members": [{"member": "In3AlAs4 (P-43m)", "r²SCAN+rVV10": 0.39, "HSE06": 0.37, "rev-vdW-DF2": 0.4}, {"member": "Al2SbAs (P-4m2)", "r²SCAN+rVV10": 0.22, "HSE06": 0.21, "rev-vdW-DF2": 0.25}, {"member": "Al4Sb3As (P-43m)", "r²SCAN+rVV10": 0.16, "HSE06": 0.15, "rev-vdW-DF2": 0.18}, {"member": "Al8SbAs7 (F-43m)", "r²SCAN": 0.29, "HSE06": 0.28, "rev-vdW-DF2": 0.32}, {"member": "AlSb (F-43m)", "r²SCAN+rVV10": 0.08, "HSE06": 0.08, "rev-vdW-DF2": 0.11}, {"member": "AlAs (F-43m)", "r²SCAN": 0.37, "HSE06": 0.34, "rev-vdW-DF2": 0.39}, {"member": "InAl3As4 (P-43m)", "r²SCAN": 0.38, "HSE06": 0.36, "rev-vdW-DF2": 0.4}, {"member": "InAlP2 (P-4m2)", "r²SCAN": 0.5, "HSE06": 0.48, "rev-vdW-DF2": 0.54}, {"member": "AlP (F-43m)", "r²SCAN": 0.47, "HSE06": 0.45, "rev-vdW-DF2": 0.52}, {"member": "InAl3P4 (P-43m)", "r²SCAN": 0.49, "HSE06": 0.47, "rev-vdW-DF2": 0.53}, {"member": "YAl3N4 (Cm)", "r²SCAN": 1.75, "HSE06": 1.68, "rev-vdW-DF2": 1.77}, {"member": "InAl7N8 (Cm)", "r²SCAN": 1.9, "HSE06": 1.83, "rev-vdW-DF2": 1.92}, {"member": "Al7BN8 (Cm)", "r²SCAN": 1.92, "HSE06": 1.86, "rev-vdW-DF2": 1.92}, {"member": "LaAlO3 (R-3c)", "note": "It has no larger supercell.", "r²SCAN": 3.37, "rev-vdW-DF2": 3.44}, {"member": "ScAl7N8 (Cm)", "r²SCAN": 1.95, "HSE06": 1.88, "rev-vdW-DF2": 1.96}, {"member": "AlN (P6_3mc)", "r²SCAN": 2.0, "HSE06": 1.93, "rev-vdW-DF2": 2.01}, {"member": "Y3Al5O12 (Ia-3d)", "r²SCAN": 2.98, "rev-vdW-DF2": 2.95}, {"member": "MgAl2O4 (Fd-3m)", "r²SCAN": 3.16, "rev-vdW-DF2": 3.2}, {"member": "Al2O3 (R-3c)", "r²SCAN": 3.22, "rev-vdW-DF2": 3.28}], "agreement": {"margin": 0.1, "all methods": {"on_each_member's_sign": {"agree": 18, "disagree": 0, "too_close_to_tell": 1}, "on_each_pair's_order": {"agree": 132, "disagree": 0, "too_close_to_tell": 23}}, "HSE06 against rev-vdW-DF2": {"on_each_member's_sign": {"agree": 14, "disagree": 0, "too_close_to_tell": 1}, "on_each_pair's_order": {"agree": 84, "disagree": 0, "too_close_to_tell": 21}, "mean_difference": -0.0567, "mean_absolute_difference_as_percent_of_the_mean_size": 6.4, "mean_absolute_difference_in_changes_between_members_as_percent_of_their_mean_size": 3.1}, "r²SCAN against rev-vdW-DF2": {"on_each_member's_sign": {"agree": 15, "disagree": 0}, "on_each_pair's_order": {"agree": 90, "disagree": 0, "too_close_to_tell": 15}, "mean_difference": -0.0267, "mean_absolute_difference_as_percent_of_the_mean_size": 1.8, "mean_absolute_difference_in_changes_between_members_as_percent_of_their_mean_size": 2.1}, "r²SCAN+rVV10 against rev-vdW-DF2": {"on_each_member's_sign": {"agree": 3, "disagree": 0, "too_close_to_tell": 1}, "on_each_pair's_order": {"agree": 4, "disagree": 0, "too_close_to_tell": 2}, "mean_difference": -0.0225, "mean_absolute_difference_as_percent_of_the_mean_size": 9.6, "mean_absolute_difference_in_changes_between_members_as_percent_of_their_mean_size": 7.4}}}]}